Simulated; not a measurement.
{"formula": "MnPtF6", "space_group": "R-3", "property": "surface energy and band edges", "of": {"face": "(1 0 -1 1)", "termination": "half a plane of Mn, with F at 0.49 Å beneath it as cut"}, "method": {"name": "r²SCAN+U (U = 1.7 eV on Mn) on a slab, with HSE06 for the band edges that are marked so", "program": "dft", "known_error": "Magnets with a gap are untested, and on ten faces of other crystals ionisation energies were on average 0.8 eV too low in r²SCAN and 0.4 eV off in HSE06, and up to 1.7 and 1.1 too low. No slab in those tests had a U."}, "notes": ["The slab was started in the crystal's magnetic order, and no other was tried at the face.", "The moments are sizes, for each element's outermost atoms, however deep those lie. Each is within a sphere whose radius is about 0.4 of its atom's shortest bond, so a change in that bond at the face changes the value by that alone.", "The cut leaves half of one plane on each side, and a face that ends in a whole plane can have very different values.", "The cut breaks 11.9 Mn–F (2.09 Å) bonds per nm², for the two new faces together.", "With a U, the d or f electrons at a face may have several states, and no other was sought.", "The slab is bare and stoichiometric. A learned potential (PET-OMat) chose its cut and starting positions, from which r²SCAN+U relaxed it, with its middle held. A reconstruction may have been missed.", "The values leave out spin–orbit coupling.", "The remaining notes are on the crystal's structure and ground state.", "In our tests on five chlorides and bromides, the gap in r²SCAN with a U was up to 1.5 eV too narrow. We have tested no fluoride, whose gap may be several eV too narrow.", "r²SCAN+U can choose the wrong magnetic order, or give one to a crystal that really has none."], "caution": "Some of these results are doubtful; see the notes after them.", "structure": {"cell": {"a": 5.083, "c": 14.201}, "sites": [["Mn", "3a", 0, 0, 0], ["Pt", "3b", 0, 0, 0.5], ["F", "18f", 0.0152, 0.3641, 0.2472]], "relaxed_in": "r²SCAN+U (U = 1.7 eV on Mn)", "starting_structure": "a measured one from the Crystallography Open Database", "slab": {"atoms": 96, "thickness_A": 25.2, "surface_cell": {"a": 5.08, "b": 9.91, "gamma": 90.0}}}, "values": {"surface_energy_J_per_m2": 0.76, "ionisation_energy_eV": 7.98, "electron_affinity_eV": 5.7, "ionisation_energy_hse06_eV": 8.77, "electron_affinity_hse06_eV": 5.29, "gap_at_face_eV": 2.27, "tensile_surface_stress_averaged_over_directions_N_per_m": -0.8, "outer_atoms_move_out_from_slab_middle_A": {"Mn": -1.35}, "moment_within_spheres_of_topmost_atoms_μB": {"Mn": 4.07}, "their_moment_within_spheres_in_the_crystal_μB": {"Mn": 4.2}}, "ground_state": {"method": "r²SCAN+U", "program": "dft", "energy_above_hull_meV_per_atom": 0, "magnetic_order": "antiferromagnetic"}, "notes_on_the_results": {"notes": ["Relaxing forms new Mn–F bonds of 2.15 Å in place of severed ones.", "It moves Mn atoms by up to 1.4 Å, so the values are of a face that has rearranged, and may no longer end as it was cut."]}, "run_times": {"this_property": ["The learned potential PET-OMat, first guess at the structure, which DFT may not use (16 atoms): 11 s on 4 vCPUs (AMD EPYC).", "The learned potential PET-OMat, screening and relaxations of candidate slabs, 4 runs: from 2.7 min (at most 96 atoms, 1 face) to 9.7 min (at most 96 atoms, 11 faces) on 16 vCPUs (AMD EPYC), summing to 19 min.", "r²SCAN+U relaxation in a fixed cell, 6 runs (spin-polarised, cell with vacuum): from 44 s (48 atoms, 6 k-points, 6 steps) to 2.4 min (96 atoms, 8 k-points, 7 steps) on 16 vCPUs (AMD EPYC), summing to 9.0 min.", "r²SCAN+U single point, 12 runs (spin-polarised): from 10 s (16 atoms, 56 k-points) to 2.0 min (80 atoms, 8 k-points, cell with vacuum) on 16 vCPUs (AMD EPYC), summing to 9.1 min.", "r²SCAN+U single point with band energies, 3 runs (spin-polarised, cell with vacuum): from 2.0 min (80 atoms, 8 k-points, bands at 22 k-points) to 4.0 min (80 atoms, 12 k-points, bands at 29 k-points) on 16 vCPUs (AMD EPYC), summing to 9.4 min.", "r²SCAN+U single point with band energies (16 atoms, 32 k-points, bands at 1 k-point, spin-polarised): 15 s on 4 vCPUs (AMD EPYC).", "HSE06 single point with band energies (16 atoms, 32 k-points, bands at 6 k-points, spin-polarised): 56 s on 16 vCPUs (AMD EPYC).", "HSE06 single point, 3 runs (6 k-points, spin-polarised, cell with vacuum): from 2.9 min (48 atoms) to 4.3 min (64 atoms) on 16 vCPUs (AMD EPYC), summing to 11 min.", "Together these used 15 vCPU-hours.", "These runs were for 3 cuts of its faces together."]}}